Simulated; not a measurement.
{"formula": "BaSnO3", "space_group": "Pm-3m", "property": "an insulator's quasiparticle gap, as photoemission measures it", "method": {"name": "G₀W₀, starting from the crystal as relaxed in r²SCAN", "program": "dft", "settings": {"start": "HSE06"}, "as_run": ["G₀W₀ from HSE06, by the DFT code, on the structure that r²SCAN relaxed in the DFT code, with the screening's full dependence on frequency and without spin–orbit coupling or phonons."], "by_quantity": ["band gap, least direct gap: G₀W₀ from HSE06"], "in_general": "One step of many-body perturbation theory corrects a starting functional's band edges for screened exchange and correlation. Excitons, phonons and spin–orbit coupling, which usually lower absorption edges, are left out. Started from r²SCAN it averaged 0.1 eV above 24 simple solids' measured gaps, and started from HSE06 0.3, scattering by 0.2. From r²SCAN, shallow filled d levels left gaps too narrow, by 1.4 eV in CuCl and 0.5 in ZnO, probably partly because our basis is incomplete. The DFT code calculates the quasiparticle levels. Our own scripts extrapolate them in plane waves and k-points, interpolate the corrections onto the crystal's denser bands, and for heavy atoms may estimate spin–orbit coupling from its effect in r²SCAN."}, "notes": ["G₀W₀ from HSE06, by the DFT code, on the structure that r²SCAN relaxed in the DFT code, with the screening's full dependence on frequency and without spin–orbit coupling or phonons."], "values": {"band_gap_by_G₀W₀_from_HSE06_in_eV": 3.42, "least_direct_gap_by_G₀W₀_from_HSE06_in_eV": 3.86, "excess_of_the_least_direct_gap_over_the_band_gap_by_G₀W₀_from_HSE06_in_eV": 0.44}, "structure": {"cell": {"a": 4.131}, "sites": [["Ba", "1a", 0, 0, 0], ["Sn", "1b", 0.5, 0.5, 0.5], ["O", "3c", 0, 0.5, 0.5]], "relaxed_in": "r²SCAN", "starting_structure": "a measured one from the Crystallography Open Database"}, "notes_on_the_results": {"notes": ["Band gap by G₀W₀: 3.42 eV, indirect, from R to Γ. The least direct gap is 3.86 eV, at Γ.", "In HSE06, G₀W₀'s two edge states lie 2.51 eV apart. With bare exact exchange in place of HSE06's exchange and correlation they would lie 11.0 eV apart, so screening takes back 7.6 eV. The quasiparticles' weights Z are 0.79 at the top and 0.85 at the bottom.", "Convergence: 128 k-points, with the screening and the empty bands cut off at 100 eV, give an unconverged 3.03 eV. Extrapolating the mesh, from 32 and 128 points, changes that by 0.00 eV. Extrapolating the basis, by runs with harder PAW files and cutoffs of up to 400 eV on a coarser mesh, from r²SCAN, and by a remainder that is fitted to higher cutoffs in small cells, changes it by +0.39 eV. The numerical error is about ±0.07 eV, mostly from the basis.", "Spin–orbit coupling changes r²SCAN's gap by under 0.02 eV."], "on_the_method": {"caveats": ["The numerical error is about ±0.07 eV, mostly from the basis."], "uncertainty_of_the_calculation": {"band gap": "0.07 eV"}}}, "run_times": {"this_calculation": ["G₀W₀@HSE06 quasiparticle energies with their ground state, 2 runs (5 atoms, 181 bands, 100 eV screening cutoff): 2.7 min (32 k-points) and 3.6 min (128 k-points) on 4 vCPUs (Intel Xeon).", "G₀W₀@r²SCAN quasiparticle energies with their ground state, 4 runs (5 atoms, 2×2×2 k-mesh): from 12 s (181 bands, 100 eV screening cutoff) to 10 min (1,306 bands, 400 eV screening cutoff) on 4 vCPUs (Intel Xeon), summing to 14 min.", "r²SCAN single point with band energies (5 atoms, 128 k-points, bands at 10 k-points): 2 s on 4 vCPUs (Intel Xeon).", "r²SCAN+SOC single point with band energies (5 atoms, 128 k-points, with a search for the band edges over many further k-points): 32 s on 4 vCPUs (Intel Xeon).", "Together these used 83 vCPU-minutes."]}}